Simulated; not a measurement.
{"formula": "FeNi9Ga2", "space_group": "P4/mmm", "property": "Bader charges", "method": {"name": "r²SCAN, with Bader's analysis of the density", "program": "our DFT code", "known_error": "In our tests on over 100 crystals, our DFT code's and VASP's mean charges of an element differed by 0.01 e in the median, and by about 0.3 e at most, in perchlorates, where our DFT code's match a calculation with all the electrons."}, "notes": ["A Bader charge is not an oxidation state: in a salt it's usually smaller, and in an alloy it also counts how the atoms share the space.", "Our own script averages the atoms' charges, and gives any maximum of the density on a bond between two like atoms of a non-metal or metalloid to those atoms.", "Electrons between the atoms, as in an electride, count as an atom's unless the density has a maximum there.", "The remaining notes are on the crystal's structure and ground state.", "r²SCAN can give a metal moments that are too large, or that the real one lacks, and can choose the wrong order."], "values": {"mean_charges_e": {"Fe": 0.53, "Ni": -0.16, "Ga": 0.45}, "mean_basin_volumes_Å3": {"Fe": 10.0, "Ni": 11.1, "Ga": 11.0}}, "structure": {"cell": {"a": 3.534, "c": 10.573}, "sites": [["Fe", "1a", 0, 0, 0], ["Ni", "1c", 0.5, 0.5, 0], ["Ni", "2e", 0, 0.5, 0.5], ["Ni", "2h", 0.5, 0.5, 0.3327], ["Ni", "4i", 0, 0.5, 0.1633], ["Ga", "2g", 0, 0, 0.3329]], "relaxed_in": "r²SCAN", "starting_structure": "a calculated one from the Materials Project"}, "ground_state": {"method": "r²SCAN", "program": "our DFT code", "energy_above_hull_meV_per_atom": 0, "magnetic_order": "ferromagnetic"}, "run_times": {"this_property": ["Our DFT code, r²SCAN single point with Bader charges (12 atoms, 726 k-points, spin-polarised): 47 s on 16 vCPUs (AMD EPYC)."]}}